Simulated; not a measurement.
{"formula": "Mg5AgZn2", "space_group": "I4/mcm", "property": "orbital make-up of the electronic states", "method": {"name": "r²SCAN, with Löwdin's projections of the states", "program": "our DFT code", "known_error": "In our tests on 61 crystals, our DFT code and VASP agreed within 0.05 eV on a centre and 1 point on a share nine times in ten, but another choice of orbitals often changes a share by 10 to 60% of itself, and typically moves a centre by 0.1 eV, or by 0.3 for an early metal's d and 0.7 for a metal's p."}, "notes": ["Our DFT code projects the states on free atoms' orbitals, made orthogonal by Löwdin's method, and our own script averages over energy, so counts and shares are approximate.", "A shell's centre is the mean energy of the middle 80% of its filled states, over all its element's atoms, and its marks are the means around their 10% and 90% points. Its count includes its share of the bonds, so a formally empty shell has one too.", "In our tests against measurement (in arXiv:1505.05245 and arXiv:2007.11150), r²SCAN put the d states of Zn and Cd 1.6 to 3.2 eV too high.", "Energies are from the Fermi level, and states are counted down to −12 eV, or −17 for Zn 3d. A shell may have gaps between its marks, so its centre is a mean and needn't be a level. Weight in a distant band can pull a mark far out, and the centre too.", "Densities of states are of both spins, and are converged to about 5%, except beside narrow peaks and in dips. Those at the Fermi level are averaged over about 0.1 eV, so beside a steep edge they take in its tail."], "caution": "Some of these results are doubtful; see the notes after them.", "values": {"filled_shells": {"Ag 4d": {"electrons_per_atom": 9.9, "centre_eV": -5.39, "lower_mark_eV": -5.6, "upper_mark_eV": -5.1}, "Zn 3d": {"electrons_per_atom": 10.0, "centre_eV": -7.75, "lower_mark_eV": -8.0, "upper_mark_eV": -7.5}}, "states_at_the_fermi_level_per_eV_per_atom": 0.26, "mean_states_per_eV_per_atom_in_ranges_from_the_fermi_level": {"−1.5 to 0 eV": 0.33, "−0.3 to 0 eV": 0.27, "0 to 0.3 eV": 0.29, "0 to 1.5 eV": 0.34}, "shares_at_the_fermi_level_percent": {"Ag 4d": 1, "the rest": 99}, "states_at_the_fermi_level_per_eV_per_atom_of_its_element": {"Ag 4d": 0.019, "Zn 3d": 0.004}}, "structure": {"cell": {"a": 7.03, "c": 12.561}, "sites": [["Mg", "4c", 0, 0, 0], ["Mg", "16l", 0.1676, 0.6676, 0.1496], ["Ag", "4a", 0, 0, 0.25], ["Zn", "8h", 0.3742, 0.8742, 0]], "relaxed_in": "r²SCAN", "starting_structure": "a calculated one from the Alexandria database"}, "ground_state": {"method": "r²SCAN", "program": "our DFT code", "energy_above_hull_meV_per_atom": 47, "magnetic_order": "none"}, "notes_on_the_results": {"notes": ["Within 1.5 eV of the Fermi level the density of states, per eV and atom and averaged over about 0.1 eV, is highest (0.39) at +0.65 eV. Within 1.5 eV of the Fermi level it is lowest (0.26) at the Fermi level.", "The rest of the states lies in shells that aren't named, such as most elements' outer s, or in no orbital, as between the atoms. At the Fermi level it is so large that the named shells are a poor description. Most metals' empty p shells aren't projected on, so their neighbours' counts and shares take in part of that weight."]}, "run_times": {"this_property": ["Our DFT code, r²SCAN single point with density of states (16 atoms, 6×6×6 k-mesh, 11×11×11 k-mesh for the density of states): 29 s on 16 vCPUs (AMD EPYC)."]}}